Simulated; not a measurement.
{"formula": "Y4BiAs2Se", "space_group": "P2/m", "property": "plasma frequency and Fermi velocity", "method": {"name": "r²SCAN+rVV10", "program": "The DFT code and BoltzTraP2 26.3.1", "known_error": "In our tests on 28 metals, its plasma frequencies missed the measured ones by 13% in the median and were mostly too high, most of all in the magnets Fe and FeSn, at 1.7 and 2.6 times the measured."}, "notes": ["BoltzTraP2 interpolated the bands from 732 irreducible k-points. The sums over the Fermi surface are at 300 K, without spin–orbit coupling. The plasma frequency is Drude's, unscreened. All electrons are taken to have one mean free path λ, which isn't calculated. Correlations that make electrons heavier are left out."], "values": {"plasma_frequency_eV": 3.6, "rms_fermi_velocity_1e5_m_per_s": 7.31, "resistivity_times_mean_free_path_1e-16_ohm_m2": 27.9, "lowest_plasma_frequency_eV": 3.47, "highest_plasma_frequency_eV": 3.68, "resistivity_times_mean_free_path_along_best_axis_1e-16_ohm_m2": 27.1, "resistivity_times_mean_free_path_along_worst_axis_1e-16_ohm_m2": 29.2}, "structure": {"cell": {"a": 7.226, "b": 4.169, "c": 7.284, "beta": 109.26}, "sites": [["Y", "2m", 0.2489, 0, 0.734], ["Y", "2n", 0.2611, 0.5, 0.269], ["Bi", "1a", 0, 0, 0], ["As", "1f", 0, 0.5, 0.5], ["As", "1g", 0.5, 0, 0.5], ["Se", "1e", 0.5, 0.5, 0]], "relaxed_in": "r²SCAN+rVV10", "starting_structure": "a calculated one from the Alexandria database"}, "ground_state": {"method": "r²SCAN+rVV10", "program": "dft", "energy_above_hull_meV_per_atom": 36, "magnetic_order": "none"}, "notes_on_the_results": {"notes": ["The plasma frequency is 3.68 eV at 2° from a, 3.66 along b and 3.47 at 2° from the normal to the ab plane, with a root mean square of 3.60. On their own k-mesh, these sums have 0.24 states per eV and atom at the Fermi level.", "The resistivity times λ is 27.1 × 10⁻¹⁶ Ω m² at 2° from the normal to the bc plane, 27.4 along b and 29.2 at 2° from c, with a harmonic mean of 27.9."]}, "run_times": {"this_property": ["r²SCAN+rVV10 single point with band energies, 5 runs (8 atoms, 240 k-points): from 11 s (bands at 104 k-points) to 20 s (bands at 732 k-points) on 16 vCPUs (AMD EPYC), summing to 78 s.", "BoltzTraP2, band interpolation and Boltzmann transport, 3 runs (8 atoms, 2 bands): from 3 s (275 irreducible k-points) to 4 s (732 irreducible k-points) on 4 vCPUs, summing to 11 s.", "Together these used 22 vCPU-minutes."]}}